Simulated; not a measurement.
{"formula": "MoOF", "space_group": "P3m1", "property": "piezoelectric response", "method": {"name": "r²SCAN+U+rVV10 (U = 2.7 eV on Mo), from the Berry phases and stresses of strained cells, the Born charges and the vibrations at Γ, at 0 K, with those charges from Berry phases, and with the electronic permittivity in HSE06, in its magnetic order", "program": "our DFT code", "known_error": "In our tests of r²SCAN on three crystals like wurtzite, d₃₃ was 2 to 20% from the measured one, and a soft crystal's coefficients, or those whose electrons' and atoms' parts largely cancel, can be much further off; none of those tests was on a magnet."}, "notes": ["Perturbation theory here doesn't take r²SCAN with spin, so the electronic permittivity, on which k² and g rest in part, is HSE06's. In our tests HSE06's electronic permittivity was 5% below the measured one in MnO, and 7 to 25% below PBEsol+U's in four oxides.", "The coefficients are the independent ones of one domain, in Voigt's notation, with x along a and y in the plane of a and b. e is for a held strain, and d for a free crystal. Both change sign in the inverted crystal.", "The remaining notes are on the crystal's structure and ground state.", "In r²SCAN+U, our DFT code puts Mo₂O₃, of which our lists have no measured sample, 0.2 eV per Mo below a mixture of Mo and MoO₂, with the metal at its fitted energy. VASP, whose U acts on other orbitals, puts it 0.1 eV above. So the energy of a reaction in which trivalent Mo changes its valence is unsure by a few tenths of an eV per Mo, which can bear on the energy above the hull.", "r²SCAN+U+rVV10 can choose the wrong magnetic order, or give one to a crystal that really has none."], "caution": "Some of these results are doubtful; see the notes after them.", "structure": {"cell": {"a": 3.326, "c": 3.976}, "sites": [["Mo", "1a", 0, 0, 0], ["O", "1b", "1/3", "2/3", 0.1972], ["F", "1c", "2/3", "1/3", 0.7397]], "relaxed_in": "r²SCAN+U+rVV10 (U = 2.7 eV on Mo)", "starting_structure": "a calculated one from the Alexandria database"}, "values": {"largest_longitudinal_e_C_per_m2": 0.28, "largest_longitudinal_d_pC_per_N": 6.0, "largest_shear_d_pC_per_N": 8.1, "size_of_hydrostatic_d_pC_per_N": 5.8, "largest_longitudinal_g_mV_m_per_N": 152, "largest_thickness_coupling_k2_percent": 3.5, "largest_shear_thickness_coupling_k2_percent": 2.1, "largest_clamped_film_e31f_C_per_m2": 0.29, "largest_harvesting_figure_GPa": 0.98, "e_C_per_m2": {"e15": 0.13, "e22": -0.13, "e31": 0.16, "e33": 0.24}, "d_pC_per_N": {"d15": 7.8, "d22": -1.1, "d31": -0.1, "d33": 6.0}, "elastic_constants_GPa": {"C11": 293, "C12": 76.7, "C13": 33.8, "C33": 41.6, "C44": 20.5, "C14": -14.6}}, "ground_state": {"method": "r²SCAN+U+rVV10", "program": "our DFT code", "energy_above_hull_meV_per_atom": 191, "magnetic_order": "antiferromagnetic"}, "notes_on_the_results": {"notes": ["The longitudinal e is largest in size along (x, y, z) = (0.00, −0.76, 0.65), at +0.28 C/m². Of that, +0.15 comes from the electrons with the atoms held, and +0.13 from the atoms' shifts, to which the vibration at 509 cm⁻¹ (88% O, by kinetic energy) gives +0.45.", "A plate's most nearly longitudinal thickness vibration has a coupling k² of up to 3.5%, with the plate's normal along c. Along it, the static permittivity with the cell held is 4.3, and the stiffness against stretching is 42 GPa. A shear thickness vibration's k² is up to 2.1%, with the normal along (x, y, z) = (0.00, 0.45, 0.89). Its motion is along (x, y, z) = (0.00, −0.39, 0.92), with an e of 0.17 C/m² in size and a stiffness at zero field of 27.2 GPa. The static permittivity along that normal is 5.4.", "In a film that its substrate holds in the plane, the transverse coefficient e₃₁,f, which is the charge on its faces for a stretch in the plane, is up to 0.29 C/m² in size, with the film's normal along (x, y, z) = (0.00, −1.00, 0.06). With that normal, e₃₁,f is −0.29 C/m² for a stretch along (x, y, z) = (1.00, 0.00, 0.00), against −0.03 for one across that. Of the −0.29, −0.35 comes from the electrons with the atoms held, and +0.06 from the atoms' shifts, to which the vibration at 367 cm⁻¹ (82% F and 17% Mo, by kinetic energy) gives +0.23. The harvesting figure e₃₁,f²/ε is up to 0.98 GPa, with the normal along (x, y, z) = (0.00, −1.00, 0.09), where the film's relative permittivity is 9.7.", "In size, the largest longitudinal d is 6.0 pC/N, along c. The largest voltage coefficient g of a plate with electrodes on its faces, which is d over the free crystal's permittivity, both along its normal, is 152 mV m/N, along c. The largest shear coefficient of any cut is 8.1 pC/N in size, with the field along a, and the shear in a plane that contains the field. The hydrostatic coefficient, which is the polarisation that an equal pressure on all sides gives, is 5.8 pC/N in size. For a field along the polar axis, in whichever sense gives the larger result, the least of the three principal strain coefficients is −0.1 pC/N. That is no further from zero than its error of 0.8 pC/N, so its sign isn't settled.", "For comparison, the crystal was relaxed again and calculated wholly in PBEsol, with a U of 4.38 eV on Mo, without dispersion forces. Its volume there is 8.5% larger. Its gap on the k-mesh is then 2.97 eV. That gives a largest longitudinal e of 0.20 C/m² and d of 15.4 pC/N. That relaxation, and any run in PBEsol with phonons or Berry phases, count in this record's times, but not in its values.", "The remaining notes are on the crystal's structure and ground state.", "Another structure of this formula, one built by analogy with a form of CrOF, in space group P2_1/c, lies 119 meV per atom below the crystal.", "A U works against bonds between atoms of Mo or W, and favours moments in their place. In this crystal, atoms of Mo or W have moments, and their polyhedra share edges or faces. Not all such neighbours really bond. But if these do, their moments, their couplings and the gap may be false, and a form with shorter bonds may be more stable. An oxide may also seem much more stable than it is: of 36 with such moments, the U lowered the energy above the hull in 28, and by over 100 meV per atom in 11.", "The gap in r²SCAN+U+rVV10 may be too narrow, but a U on Mo or W can also open a gap in a crystal that is really a metal."]}, "run_times": {"this_property": ["Our DFT code, r²SCAN+U+rVV10 finite-difference Γ-point phonons with their ground state (6 atoms, 144 k-points, spin-polarised): 16 s on 16 vCPUs (Intel Xeon).", "Our DFT code, r²SCAN+U+rVV10 single point with Berry-phase polarisation, 12 runs (6 atoms, spin-polarised): from 8 s (147 k-points) to 21 s (256 k-points) on 4 vCPUs (Intel Xeon), summing to 3.1 min.", "Our DFT code, HSE06 single point (6 atoms, 50 k-points, spin-polarised): 7 s on 16 vCPUs (Intel Xeon).", "Our DFT code, HSE06 DFPT permittivity and Born charges with their ground state (6 atoms, 50 k-points, further k-points of its own for the field's response, spin-polarised): 87 s on 16 vCPUs (Intel Xeon).", "Our DFT code, PBEsol+U single point (6 atoms, 144 k-points, spin-polarised): 6 s on 4 vCPUs (Intel Xeon).", "Our DFT code, PBEsol+U relaxation, 3 runs (6 atoms, spin-polarised): from 8 s (144 k-points, 2 steps) to 16 s (605 k-points, 2 steps) on 4 vCPUs (Intel Xeon), summing to 37 s.", "Our DFT code, PBEsol+U single point with band energies, 3 runs (6 atoms, 605 k-points, spin-polarised): from 12 s (bands at 21 k-points) to 24 s (bands at 104 k-points) on 4 vCPUs (Intel Xeon), summing to 51 s.", "Our DFT code, PBEsol+U DFPT Γ-point phonons, permittivity and Born charges with their ground state (6 atoms, 144 k-points, further k-points of its own for the field's response, spin-polarised): 16 s on 16 vCPUs (Intel Xeon).", "Our DFT code, PBEsol+U single point with Berry-phase polarisation, 5 runs (6 atoms, 192 k-points, spin-polarised): 7 to 11 s each on 4 vCPUs (Intel Xeon), summing to 50 s.", "Together these used 56 vCPU-minutes."]}}